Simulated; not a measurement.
{"formula": "LiAlSeS", "space_group": "Cc", "property": "spin–orbit splittings at the band edges", "method": {"name": "r²SCAN with spin–orbit coupling", "program": "dft", "known_error": "In our tests on 11 semiconductors with no atom heavier than tellurium, r²SCAN's split-off energies were typically 5% under the measured ones (in Carrier and Wei, arXiv:cond-mat/0403409), while its gaps are usually too narrow, and its spin splittings have had only one test against measurement (Sakano et al., arXiv:1205.3005)."}, "notes": ["The bands, and so the gap, were made self-consistent with spin–orbit coupling, with no atom moved.", "The remaining notes are on the crystal's structure and ground state.", "The gap in r²SCAN is typically 20 to 30% too narrow, by our tests."], "structure": {"cell": {"a": 8.087, "b": 8.093, "c": 6.558, "beta": 126.96}, "sites": [["Li", "4a", 0, 0.1357, 0], ["Al", "4a", 0.0166, 0.3809, 0.4999], ["Se", "4a", 0.1483, 0.1345, 0.7496], ["S", "4a", 0.1234, 0.391, 0.2502]], "relaxed_in": "r²SCAN", "starting_structure": "a calculated one, made by putting other elements into a structure from the Materials Project or the Crystallography Open Database and relaxing it with the learned potential PET-OMat"}, "values": {"r²SCAN_gap_without_the_coupling_eV": 3.67, "r²SCAN_gap_with_the_coupling_eV": 3.65, "valence_top_at": "Γ", "conduction_bottom_at": "Γ", "valence_spin_splitting_meV": 5, "valence_spin_splitting_coefficient_α_eV_Å": 0.11, "conduction_spin_splitting_meV": 0, "conduction_spin_splitting_coefficient_α_eV_Å": "under 0.05"}, "ground_state": {"method": "r²SCAN", "program": "dft", "energy_above_hull_meV_per_atom": 5, "magnetic_order": "none"}, "notes_on_the_results": {"notes": ["Without the coupling, neither edge is a threefold level that lies clear of the other bands, so no split-off energy is given.", "Spins at the valence edge: the band's two branches lie 5.1 meV apart. The edge lies 0.026 Å⁻¹ from Γ, where time reversal makes them meet, and under 1 meV higher than the band there. Near Γ they part by 2αk, with a linear coefficient α of 0.11 eV Å along [3 0 2], 0.09 along [0 1 0], and next to nothing at right angles to both. The spins turn the opposite way to k as k goes round the point, in Dresselhaus's pattern. Their component along any one axis makes up at most 61% of their squared length, with each direction of k weighted by its splitting squared. Rashba's pattern makes up 13% of the spins' squared length, with the same weights.", "Spins at the conduction edge: the band's two branches lie within 1 meV of each other. Near Γ they have no splitting that is linear in k, or one with a coefficient under 0.05 eV Å. The fit gives about 0.011, which is too small to be resolved here."]}, "run_times": {"this_property": ["r²SCAN+SOC single point with band energies (8 atoms, 60 k-points, with a search for the band edges over many further k-points): 16 s on 16 vCPUs (Intel Xeon)."]}}